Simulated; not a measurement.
{"formula": "Li2SO4·H2O", "space_group": "P2_1", "property": "the electronic and static permittivities, Born charges and optical vibrations at Γ", "method": {"name": "the dielectric response, starting from the crystal as relaxed in PBE0", "program": "our DFT code", "run_in": "PBE0", "as_run": ["Our DFT code calculated the response to a field and the vibrations at Γ by perturbation theory in PBE0, for the relaxed crystal. The force constants come from a coarser k-mesh than usual, and are corrected by the change that r²SCAN shows between the two."], "by_quantity": ["birefringence: PBE0, of the electrons alone, at long wavelengths; in size", "refractive index: PBE0, of the electrons alone, at long wavelengths"], "in_general": "Perturbation theory gives the electronic permittivity and, except in most magnets, the Born charges. Where it can't take the ground state's functional, another stands in. Harmonic vibrations give the ions' part. Against measurements, r²SCAN's electronic permittivity was typically 5% off (HSE06's 2%), at worst 31% high or 66% low, and the top frequency 3%. Across 120 crystals, r²SCAN's static permittivity was typically 4% off below 20, and 21% above. Our DFT code gives the electrons' response and force constants. A repeat uses VASP. Our own scripts take slopes where runs give only forces or Berry phases, impose symmetry and sum rules, find the modes, and apply Gonze and Lee's formulas."}, "notes": ["Our DFT code calculated the response to a field and the vibrations at Γ by perturbation theory in PBE0, for the relaxed crystal. The force constants come from a coarser k-mesh than usual, and are corrected by the change that r²SCAN shows between the two."], "structure": {"cell": {"a": 5.496, "b": 4.866, "c": 8.197, "beta": 107.34}, "sites": [["Li", "2a", 0.0598, 0, 0.3958], ["Li", "2a", 0.1951, 0.5142, 0.0053], ["H", "2a", 0.4653, 0.8695, 0.3161], ["H", "2a", 0.4914, 0.6113, 0.55], ["S", "2a", 0.2052, 0.0173, 0.7915], ["O", "2a", 0.0703, 0.1288, 0.6208], ["O", "2a", 0.097, 0.1423, 0.9189], ["O", "2a", 0.1658, 0.7171, 0.7897], ["O", "2a", 0.4114, 0.9459, 0.409], ["O", "2a", 0.4767, 0.0845, 0.8327]], "relaxed_in": "PBE0", "starting_structure": "a measured one from the Crystallography Open Database"}, "values": {"electronic_permittivity": 2.12, "static_permittivity": 5.0, "refractive_index": 1.455, "birefringence": 0.027, "lowest_optical_vibration_at_Γ_in_cm⁻¹": 82, "highest_vibration_at_Γ_without_the_longitudinal_shift_in_cm⁻¹": 3708, "highest_vibration_at_Γ_with_the_longitudinal_shift_in_cm⁻¹": 3718}, "notes_on_the_results": {"notes": ["Electronic permittivity ε∞, with the ions held: 2.16 along b, and from 2.08 to 2.12 in the plane of a and c, with a mean of 2.12. Well below the gap and above the vibrations, the mean gives a refractive index of 1.455, and the birefringence is 0.027.", "Born charges in e, as means over directions, with their range over an element's sites: Li +1.05 to +1.10, H +0.50 to +0.53, S +3.41, O −1.41 to −0.97.", "Static permittivity, with the ions free and the cell held: 6.11 along b, and from 4.13 to 4.71 in the plane of a and c, with a mean of 4.98. Of the 2.86 that the ions add to the mean, 0.35 comes from the vibration at 351 cm⁻¹ (kinetic energy 80% Li and 19% O). The lowest vibration that adds 0.1 or more is at 82 cm⁻¹ (85% O), and adds 0.19. The polar vibrations' mean frequency, weighted by what each adds and taken over inverse squares, is 201 cm⁻¹.", "Optical vibrations at Γ, without the longitudinal shift, run from 82 to 3708 cm⁻¹, and number 57. The lowest one's kinetic energy is 85% O, and the highest one's 93% H. With the field that a long polar wave brings, the highest frequency in any direction is 3718 cm⁻¹."]}, "run_times": {"this_calculation": ["Our DFT code, PBE0 DFPT Γ-point phonons with their ground state (20 atoms, 18 k-points): 33 min on 16 vCPUs (AMD EPYC).", "Our DFT code, r²SCAN DFPT Γ-point phonons with their ground state, 2 runs (20 atoms): 92 s (18 k-points) and 4.6 min (48 k-points) on 16 vCPUs (AMD EPYC).", "Our DFT code, PBE0 single point (20 atoms, 12 k-points): 15 s on 16 vCPUs (AMD EPYC).", "Our DFT code, PBE0 DFPT permittivity and Born charges with their ground state (20 atoms, 12 k-points): 1.8 min on 16 vCPUs (AMD EPYC).", "Together these used 11 vCPU-hours."]}}